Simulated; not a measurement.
{"formula": "Ba2NiCuAs2", "space_group": "P-6m2", "property": "plasma frequency and Fermi velocity", "method": {"name": "r²SCAN", "program": "The DFT code and BoltzTraP2 26.3.1", "known_error": "In our tests on 28 metals, its plasma frequencies missed the measured ones by 13% in the median and were mostly too high, most of all in the magnets Fe and FeSn, at 1.7 and 2.6 times the measured."}, "notes": ["BoltzTraP2 interpolated the bands from 312 irreducible k-points. The sums over the Fermi surface are at 300 K, without spin–orbit coupling. The plasma frequency is Drude's, unscreened. All electrons are taken to have one mean free path λ, which isn't calculated. Correlations that make electrons heavier are left out.", "These are the figures of the magnetic order that is given, and can change much with that order."], "caution": "The crystal's structure or ground state is in some doubt; see the notes after the results.", "values": {"plasma_frequency_eV": 2.89, "rms_fermi_velocity_1e5_m_per_s": 4.32, "resistivity_times_mean_free_path_1e-16_ohm_m2": 29.8, "lowest_plasma_frequency_eV": 0.25, "highest_plasma_frequency_eV": 3.54, "resistivity_times_mean_free_path_along_best_axis_1e-16_ohm_m2": 20.0, "resistivity_times_mean_free_path_along_worst_axis_1e-16_ohm_m2": null}, "structure": {"cell": {"a": 4.223, "c": 9.527}, "sites": [["Ba", "2g", 0, 0, 0.244], ["Ni", "1c", "1/3", "2/3", 0], ["Cu", "1f", "2/3", "1/3", 0.5], ["As", "1d", "1/3", "2/3", 0.5], ["As", "1e", "2/3", "1/3", 0]], "relaxed_in": "r²SCAN", "starting_structure": "a calculated one from the Open Quantum Materials Database"}, "ground_state": {"method": "r²SCAN", "program": "dft", "energy_above_hull_meV_per_atom": 44, "magnetic_order": "ferromagnetic", "kind_of_order_is_decided_in_this_method": false}, "notes_on_the_results": {"notes": ["The plasma frequency is 3.54 eV in the ab plane and 0.25 along c, with a root mean square of 2.89.", "The resistivity times λ is 20.0 × 10⁻¹⁶ Ω m² in the ab plane and 1500 along c, with a harmonic mean of 29.8. A product of over 999 isn't given as a value, since it is only rough, and the k-mesh's noise can make it far too low.", "The mean plasma frequency is 2.03 eV for the majority spin and 2.06 eV for the minority spin, which add in squares. In these sums the two spins have 0.14 and 0.28 states per eV and atom, with root-mean-square velocities of 5.19 and 3.80 × 10⁵ m/s. With one relaxation time, the current's spin polarisation is 2%, in favour of the minority spin.", "The remaining notes are on the crystal's structure and ground state.", "The magnetic order is undecided, since the lowest states are too close to rank with confidence. DFT often gives a metal weak moments that the real one lacks, so this one's may not be real."]}, "run_times": {"this_property": ["r²SCAN single point with band energies (6 atoms, 864 k-points, bands at 48 k-points, spin-polarised): 53 s on 4 vCPUs (AMD EPYC).", "r²SCAN single point with band energies, 4 runs (6 atoms, 864 k-points, spin-polarised): from 21 s (bands at 312 k-points) to 45 s (bands at 320 k-points) on 16 vCPUs (AMD EPYC), summing to 2.0 min.", "BoltzTraP2, band interpolation and Boltzmann transport, 3 runs (6 atoms, 10 bands): from 5 s (48 irreducible k-points) to 5 s (312 irreducible k-points) on 4 vCPUs (AMD EPYC), summing to 15 s.", "Together these used 37 vCPU-minutes."]}}